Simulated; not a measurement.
{"material": "amorphous Nb₇₂Ge₁₄Zr₁₄ oxide", "nominal_atomic_percent": {"Ge": 4.17, "Nb": 21.43, "O": 70.24, "Zr": 4.17}, "how_its_cells_were_made": "The learned potential PET-MAD-S 1.6 cooled 6 melts of about 101 atoms (starting temperature 3000 to 3900 K) at 65 to 87 K/ps, with its pressure corrected to DFT's, to 45% of their starting temperature, and then to 300 K in a few ps. VASP, in r²SCAN+rVV10 without spin, then relaxed each glass's atoms and volume at 0 K. Springs kept the hot anions from pairing. So fast a quench leaves more disorder than a real glass has, and the composition may really crystallise or unmix.", "cell": "Number 6 of 6. One cell's values scatter about the glass's.", "atoms_in_the_cell": {"Ge": 4, "Nb": 22, "O": 71, "Zr": 4}, "structure": {"method": "A learned potential's quench, last relaxed in r²SCAN+rVV10 by our DFT code.", "cubic_cell_side_angstrom": 11.49, "positions_angstrom": {"Ge": [[5.26, 8.76, 10.57], [0.47, 10.74, 3.84], [8.05, 0.59, 3.61], [1.05, 7.86, 3.93]], "Nb": [[8.86, 7.04, 7.57], [2.48, 2.2, 9.27], [7.96, 3.57, 4.43], [5.22, 5.23, 2.73], [9.07, 9.16, 4.96], [7.25, 3.86, 8.27], [8.03, 4.91, 0.2], [4.23, 5.87, 9.26], [3.71, 10.62, 5.84], [10.84, 4.09, 8.87], [0.1, 0.73, 10.67], [9.06, 10.59, 8.48], [5.76, 0.41, 8.97], [5.77, 7.69, 5.66], [2.0, 1.62, 4.45], [8.57, 8.63, 11.01], [0.47, 7.2, 9.54], [8.03, 1.25, 0.34], [2.39, 7.64, 6.99], [2.52, 3.99, 6.68], [9.93, 6.23, 3.23], [11.24, 5.08, 0.64]], "O": [[5.64, 4.92, 8.37], [6.68, 0.95, 4.63], [6.69, 1.03, 10.51], [3.76, 1.1, 5.14], [0.1, 3.63, 1.65], [3.03, 4.28, 8.55], [10.33, 6.19, 8.55], [4.03, 5.74, 11.04], [4.14, 6.73, 2.49], [9.59, 7.42, 5.95], [5.84, 6.26, 4.49], [0.38, 2.69, 9.65], [2.6, 6.92, 8.87], [6.75, 8.81, 11.48], [0.36, 4.14, 7.4], [4.21, 1.41, 9.23], [5.31, 7.46, 9.41], [8.24, 6.62, 11.03], [10.43, 0.2, 8.79], [4.33, 7.31, 6.84], [9.21, 10.84, 4.04], [8.72, 8.51, 8.86], [8.93, 2.13, 3.71], [4.26, 3.58, 6.07], [9.29, 5.05, 1.82], [7.3, 8.93, 4.88], [1.6, 8.11, 2.29], [1.71, 3.37, 4.94], [2.44, 1.77, 2.74], [6.22, 2.23, 7.97], [2.12, 5.85, 6.42], [9.76, 1.31, 11.26], [1.75, 5.29, 0.96], [0.3, 10.49, 2.17], [0.67, 8.06, 7.83], [9.02, 5.09, 4.49], [2.15, 10.84, 4.56], [7.49, 11.48, 8.07], [6.99, 7.6, 7.01], [7.8, 2.92, 0.93], [2.17, 2.17, 7.33], [6.36, 3.75, 3.6], [3.97, 8.58, 0.19], [0.53, 5.37, 10.18], [0.15, 6.37, 4.06], [8.6, 10.45, 10.38], [4.8, 9.37, 5.09], [9.15, 3.31, 8.47], [7.31, 3.24, 6.12], [9.14, 7.82, 3.36], [1.43, 7.82, 11.13], [11.35, 9.16, 4.46], [0.99, 1.49, 0.54], [9.47, 9.01, 1.05], [10.58, 8.03, 10.47], [2.9, 9.67, 7.15], [1.73, 0.54, 9.57], [0.12, 10.42, 11.04], [6.49, 5.39, 1.37], [10.96, 6.78, 1.51], [9.37, 9.91, 6.66], [7.26, 4.12, 10.16], [9.85, 4.42, 10.92], [0.19, 0.87, 4.42], [2.88, 3.0, 10.97], [5.02, 0.1, 6.99], [7.68, 0.26, 1.93], [2.27, 8.07, 5.09], [5.22, 10.24, 9.62], [8.08, 5.36, 7.42], [3.93, 4.04, 2.25]], "Zr": [[2.18, 3.22, 1.26], [0.05, 8.93, 0.86], [5.51, 1.93, 6.01], [2.94, 7.03, 0.91]]}}, "density": {"method": "The volume that VASP's r²SCAN+rVV10 gave after the learned potential's quench.", "known_error": "It was 4% from the measured density (root mean square) in 45 oxide glasses and dense films.", "g_per_cm3": 4.2}, "thermal_conductivity": {"method": "Calculated by the harmonic theory of Allen and Feldman, in r²SCAN+rVV10 without spin, by our plane-wave PAW DFT code. That relaxed the cell's atoms again at its volume, to 0.003 eV/Å, and found its force constants by perturbation theory, at 500 eV and Γ. They were interpolated to 4×4×4 wavevectors, with the long-ranged forces of the Born charges. A mode's diffusivity sums its couplings to the others by the heat flux, and we gave that sum's delta function a Gaussian's standard deviation of 1.1 meV, which is four spacings of the lower half of the modes. The modes have Bose–Einstein statistics, and the structure is frozen at every temperature. Anharmonicity, the long free paths of sound waves, any electrons' heat and a film's interfaces are left out.", "known_error": "It usually reads low, and it failed its check on films. For about 55 bulk oxide glasses at room temperature, it gave a median 0.8 of the measured value, and 0.65 to 1.1 for eight in ten. About a quarter of those were measured as diffusivities, which we multiplied by our own heat capacities. For 19 oxide and nitride films the median was 0.8 too, but that range was 0.5 to 1.6, and it predicted the changes between one laboratory's films no better than assuming none. In–Zn and In–Ga–Zn oxides read 0.45 to 0.75, and no oxide of Hf or Zr could be checked. Other temperatures are nearly unchecked, and the cold values can be much lower still, as Si₃N₄'s was at 100 K.", "at_300_k_w_per_m_k": 0.719, "along_x_y_and_z_at_300_k_w_per_m_k": [0.776, 0.724, 0.658], "by_temperature_w_per_m_k": {"100 K": 0.384, "150 K": 0.517, "200 K": 0.608, "250 K": 0.673, "300 K": 0.719, "400 K": 0.781, "500 K": 0.816, "600 K": 0.839}}, "dielectric_response": {"method": "Perturbation theory in r²SCAN+rVV10 by our DFT code, on a shifted 2×2×2 mesh, with the ions' part from the harmonic modes at Γ. One soft mode can dominate that part in a cell.", "known_error": "These weren't themselves checked against measurements. In 356 oxide cells both constants were a median 2% above those of a method in VASP, whose static constant erred by about 25% against measured oxides. That one was 1.6 to 1.8 times too high for five of nine films with much La or Zr, and only 0.4 to 0.6 of the four highest measured constants, those of Nb₂O₅, SrTa₂O₆, LaLuO₃ and a bismuth borate.", "electronic_dielectric_constant": 4.12, "static_dielectric_constant": 18.2, "mean_born_charges_e": {"Ge": 4.02, "Nb": 6.01, "O": -2.4, "Zr": 5.56}}, "run_times": ["r²SCAN+rVV10 relaxation, perturbation theory with a field and Allen–Feldman sums in our DFT code (101 atoms): 673 s on 16 vCPUs (AMD EPYC)."]}